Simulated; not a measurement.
{"material": "PdSi on Ga₂AsSb(110)", "family": "semiconductors under one contact", "design": {"semiconductor": "Ga2AsSb", "face": "(110)", "contact": "PdSi"}, "name": "PdSi on Ga₂AsSb(110)", "semiconductor": "Ga2AsSb", "semiconductor_face": "(110)", "contact": "PdSi", "contact_structure": "MnP type", "contact_space_group": "Pnma", "spin": "none, so any magnetic order is left out", "terminating_element": null, "segregated_element": null, "method": "Periodic cells of alternating semiconductor and contact, each with two interfaces and its own orientation of the contact, which takes the strain. The learned potential PET-MAD chose each cell's endings and arrangement. Our DFT code then relaxed all but the semiconductor's middle in r²SCAN (PAW, 480 eV). A barrier joins r²SCAN's Fermi level to the bulk's HSE06 band edges through the electrostatic potential in that middle, with spin–orbit coupling in the valence edge. It and the interface energy are means of the cell's two interfaces. The interface energy is against the bulk semiconductor and the strained contact, whose strain energy is the learned potential's, at the chemical potentials given, which are in the middle of any range that is left free, and against the pure element for any added atoms. That with no reservoir has each cell at the potentials that favour it least, of those that the two crystals allow with the difference between the two mixed elements held as given. A relaxation has settled once its forces are under 0.12 eV/Å and the next step promises under 0.03 eV, or once they are under 0.35 eV/Å and two steps have gained under 0.03 eV.", "check_against_measurements": {"summary": "The calculated electron barriers were compared with 84 published values, for cleanly laid metals and a few silicides on 16 semiconductors, and their difference between two semiconductors under one contact was 0.42 eV off (root mean square), or 0.38 eV without two partly finished cases. Diamond, SiC, GaN and ZnO were then set aside, as their barriers had been 0.6 to 1.2 eV off in separate checks of changing the contact, and on the other eleven it was 0.30 eV off, against 0.58 eV for predicting none, with barriers that were 0.16 eV too low on average, and nearly 0.4 eV on ZnS, ZnTe and CdTe. The difference between two contacts on one III–V crystal was worse than predicting none, and so was that between two nitrides or other such compounds on Si or Ge. On Ge, counting a later comparison, six of the seven contacts that were calculated under 0.35 eV measure 0.49 to 0.60. The ordered alloys, InAs, GaSb, AlSb, AlP, BP, BAs, BeTe, CdSe, the polar faces of CdS, compound contacts on any of these but Si and Ge, hole barriers, interface energies and the effect of changing the face are unchecked.", "properties": {"electron barrier": {"bar": "missed, with an error in a change of 0.42 eV, against a bar of 0.40 and 1.50 for predicting no change, once two partly finished cases are counted", "least_change_taken_as_resolved": "0.45 eV"}}, "failed": {"a barrier's change between two contacts on one III–V crystal": "an error in a change of 0.22 eV, against a bar of 0.40 and 0.17 for predicting no change", "a barrier's change between two nitrides or other such compounds on Si or Ge": "an error in a change of 0.36 eV, against a bar of 0.40 and 0.26 for predicting no change"}}, "notes": ["arsenic's chemical potential is against its layers as r²SCAN relaxed them, which lie much further apart than in grey arsenic", "every interface is clean and at 0 K; the search lets the outer 3 to 4 Å of each crystal mix, which for a reactive metal can take up most or all of the contact, as that may be only 11 Å thick", "the search is short and can miss the lowest arrangement, and the barriers have no image lowering or band bending", "the k-mesh is shifted to leave out the zone's centre, so states at a band's very edge aren't sampled; a negative barrier means that the Fermi level lies in the band, and its size is rough", "VASP supplied the band edges' small steps from the k-mesh to the true extrema, and the spin–orbit shift", "the two mixed elements' chemical potentials differ as the energies of formation of GaAs and GaSb do, or as nearly as the contact allows", "Ga₂AsSb is an ordered crystal, which stands for the alloy with equal parts", "a parent compound's calculated gap is 0.2 to 0.4 eV too narrow, so this crystal's is probably narrower than the real alloy's"], "caution": "Some of these results are doubtful; see the notes after them.", "electron_barrier_eV": 0.21, "hole_barrier_eV": 0.2, "hse06_band_gap_eV": 0.41, "interface_energy_J_per_m2": 0.58, "interface_energy_with_no_reservoir_J_per_m2": 0.93, "values_are": "means over the cells", "cells_without_a_result": 0, "barrier_standard_error_eV": 0.09, "barrier_standard_error_is": "from these cells' scatter", "chemical_potentials_against_the_elements_eV": {"Ga": -0.2, "As": -0.63, "Sb": -0.2, "Pd": -0.51, "Si": -0.51}, "cells": [{"contact_face": "(001)", "contact_strains_percent": [5.8, -3.2], "area_angstrom2": 98.6, "formula": "As21Ga48Pd60Sb24Si50", "electron_barrier_eV": 0.32, "hole_barrier_eV": 0.09, "interface_energy_J_per_m2": 0.45, "rough_electron_barriers_at_the_semiconductors_upper_and_lower_faces_from_the_field_in_its_middle_eV": [0.43, 0.2], "k_mesh": [4, 2, 1], "largest_force_eV_per_angstrom": 0.057, "relaxation_settled": true, "thickest_mixed_layer_angstrom": 0.0, "contact_atoms": 110, "contact_atoms_over_3.6_angstrom_from_the_semiconductors": 82, "structure_from_the_learned_potential": {"lattice_angstrom": [[0.0, 5.905, 0.0], [-16.703, 0.0, 0.0], [-8.139, -1.12, 41.09]], "species": ["Pd", "Pd", "Pd", "Pd", "Pd", "Si", "Si", "Si", "Si", "Si", "Si", "Si", "Si", "Si", "Si", "Pd", "Pd", "Pd", "Pd", "Pd", "Pd", "Pd", "Pd", "Pd", "Pd", "Sb", "Sb", "Ga", "Ga", "Ga", "Sb", "Sb", "Ga", "As", "As", "As", "As", "Ga", "Ga", "Ga", "Ga", "Ga", "Ga", "Ga", "Ga", "Sb", "Sb", "Sb", "Sb", "As", "Ga", "As", "Ga", "As", "Ga", "As", "Ga", "Ga", "Sb", "Ga", "Sb", "Ga", "Sb", "Ga", "Sb", "As", "Ga", "As", "Ga", "As", "Ga", "As", "Ga", "Ga", "Sb", "Ga", "Sb", "Ga", "Sb", "Ga", "Sb", "As", "Ga", "As", "Ga", "As", "Ga", "As", "Ga", "Ga", "Sb", "Ga", "Sb", "Ga", "Sb", "Ga", "Sb", "As", "As", "As", "As", "Ga", "Ga", "Ga", "Ga", "Ga", "Ga", "Ga", "Ga", "Sb", "Sb", "Sb", "Sb", "Ga", "Ga", "Ga", "As", "Ga", "Pd", "Pd", "Pd", "Pd", "Pd", "Pd", "Pd", "Pd", "Pd", "Pd", "Si", "Si", "Si", "Si", "Si", "Si", "Si", "Si", "Si", "Si", "Pd", "Pd", "Pd", "Pd", "Pd", "Pd", "Pd", "Pd", "Pd", "Pd", "Si", "Si", "Si", "Si", "Si", "Si", "Si", "Si", "Si", "Si", "Pd", "Pd", "Pd", "Pd", "Pd", "Pd", "Pd", "Pd", "Pd", "Pd", "Si", "Si", "Si", "Si", "Si", "Si", "Si", "Si", "Si", "Si", "Pd", "Pd", "Pd", "Pd", "Pd", "Pd", "Pd", "Pd", "Pd", "Pd", "Si", "Si", "Si", "Si", "Si", "Si", "Si", "Si", "Si", "Si", "Pd", "Pd", "Pd", "Pd", "Pd"], "cartesian_positions_angstrom": [[-12.56, 0.48, -16.27], [-2.546, 0.505, -16.153], [-5.857, 0.501, -16.151], [-15.889, 0.527, -16.188], [-9.236, 0.524, -16.175], [-14.204, 2.362, -15.396], [-10.922, 2.358, -15.392], [-0.844, 2.4, -15.337], [-7.566, 2.393, -15.334], [-4.202, 2.387, -15.304], [-12.567, 4.512, -14.598], [-15.846, 4.625, -14.543], [-9.269, 4.626, -14.531], [-2.508, 4.563, -14.47], [-5.89, 4.552, -14.46], [-14.088, 0.418, -13.939], [-4.202, 0.385, -13.856], [-11.048, 0.415, -13.925], [-7.567, 0.426, -13.883], [-0.828, 0.437, -13.884], [-10.888, 3.462, -13.264], [-14.242, 3.452, -13.264], [-0.751, 3.564, -13.174], [-7.662, 3.556, -13.169], [-4.19, 3.508, -13.107], [-6.104, 1.71, -11.743], [-2.261, 1.706, -11.732], [-12.516, 5.939, -11.627], [-0.209, 5.671, -11.482], [-8.142, 5.666, -11.471], [-10.21, 1.509, -11.547], [-14.815, 1.486, -11.524], [-4.182, 5.665, -11.395], [-12.52, 4.48, -9.518], [-0.038, 4.428, -9.348], [-8.307, 4.425, -9.34], [-4.171, 4.416, -9.291], [-6.253, 3.028, -9.407], [-10.448, 3.106, -9.425], [-2.087, 3.028, -9.405], [-14.6, 3.114, -9.426], [-12.526, 5.79, -7.349], [-16.694, 5.824, -7.284], [-8.358, 5.825, -7.281], [-4.175, 5.823, -7.256], [-10.449, 1.493, -7.337], [-14.602, 1.495, -7.339], [-6.262, 1.467, -7.309], [-2.087, 1.467, -7.308], [-12.527, 4.429, -5.22], [-14.615, 3.055, -5.22], [-8.351, 4.429, -5.22], [-10.439, 3.055, -5.22], [-4.176, 4.429, -5.22], [-6.264, 3.055, -5.22], [-16.703, 4.429, -5.22], [-2.088, 3.055, -5.22], [-12.527, 5.803, -3.132], [-14.615, 1.476, -3.132], [-8.351, 5.803, -3.132], [-10.439, 1.476, -3.132], [-4.176, 5.803, -3.132], [-6.264, 1.476, -3.132], [-16.703, 5.803, -3.132], [-2.088, 1.476, -3.132], [-12.527, 4.429, -1.044], [-14.615, 3.055, -1.044], [-8.351, 4.429, -1.044], [-10.439, 3.055, -1.044], [-4.176, 4.429, -1.044], [-6.264, 3.055, -1.044], [-16.703, 4.429, -1.044], [-2.088, 3.055, -1.044], [-12.527, 5.803, 1.044], [-14.615, 1.476, 1.044], [-8.351, 5.803, 1.044], [-10.439, 1.476, 1.044], [-4.176, 5.803, 1.044], [-6.264, 1.476, 1.044], [-16.703, 5.803, 1.044], [-2.088, 1.476, 1.044], [-12.527, 4.429, 3.132], [-14.615, 3.055, 3.132], [-8.351, 4.429, 3.132], [-10.439, 3.055, 3.132], [-4.176, 4.429, 3.132], [-6.264, 3.055, 3.132], [-16.703, 4.429, 3.132], [-2.088, 3.055, 3.132], [-12.527, 5.803, 5.22], [-14.615, 1.476, 5.22], [-8.351, 5.803, 5.22], [-10.439, 1.476, 5.22], [-4.176, 5.803, 5.22], [-6.264, 1.476, 5.22], [-16.703, 5.803, 5.22], [-2.088, 1.476, 5.22], [-12.527, 4.376, 7.204], [-8.332, 4.392, 7.226], [-0.022, 4.438, 7.28], [-4.17, 4.451, 7.308], [-10.426, 3.035, 7.335], [-14.637, 3.046, 7.347], [-2.104, 3.052, 7.358], [-6.236, 3.037, 7.362], [-12.496, 5.79, 9.182], [-8.39, 5.762, 9.252], [-16.668, 5.803, 9.363], [-4.17, 5.696, 9.505], [-10.434, 1.5, 9.484], [-14.563, 1.515, 9.51], [-6.297, 1.513, 9.569], [-2.095, 1.631, 9.651], [-2.364, 4.331, 11.118], [-8.913, 4.254, 11.177], [-15.785, 4.288, 11.19], [-12.388, 4.338, 11.214], [-5.592, 4.295, 11.242], [-10.673, 2.472, 11.975], [-14.094, 2.46, 11.992], [-7.164, 2.365, 12.007], [-3.953, 2.225, 12.057], [-0.763, 2.328, 12.058], [-10.68, 5.398, 12.788], [-14.047, 5.389, 12.816], [-7.31, 5.368, 12.855], [-0.72, 5.338, 12.862], [-3.933, 5.301, 12.921], [-8.992, 1.313, 13.321], [-12.367, 1.297, 13.372], [-15.712, 1.281, 13.384], [-5.62, 1.213, 13.47], [-2.328, 1.226, 13.515], [-3.984, 3.334, 14.278], [-7.336, 3.392, 14.233], [-0.645, 3.385, 14.262], [-10.667, 3.441, 14.231], [-14.029, 3.429, 14.252], [-9.051, 5.353, 15.069], [-15.672, 5.33, 15.092], [-12.347, 5.345, 15.09], [-5.656, 5.285, 15.146], [-2.303, 5.284, 15.189], [-12.343, 2.387, 15.722], [-15.679, 2.362, 15.741], [-2.3, 2.342, 15.773], [-5.677, 2.342, 15.752], [-9.01, 2.376, 15.71], [-10.685, 0.475, 16.525], [-14.009, 0.464, 16.532], [-0.621, 0.438, 16.564], [-3.994, 0.429, 16.569], [-7.362, 0.438, 16.52], [-12.347, 4.274, 17.341], [-15.667, 4.264, 17.346], [-2.308, 4.236, 17.41], [-5.681, 4.238, 17.38], [-9.026, 4.272, 17.318], [-10.681, 2.364, 18.1], [-14.007, 2.358, 18.111], [-0.627, 2.342, 18.126], [-3.998, 2.332, 18.12], [-7.364, 2.34, 18.1], [-10.681, 5.306, 18.823], [-14.006, 5.304, 18.833], [-0.612, 5.289, 18.847], [-4.002, 5.279, 18.85], [-7.373, 5.291, 18.82], [-12.341, 1.318, 19.596], [-15.66, 1.313, 19.607], [-2.311, 1.299, 19.58], [-5.691, 1.302, 19.57], [-9.027, 1.315, 19.59], [-10.685, 3.397, 20.41], [-13.999, 3.395, 20.42], [-0.62, 3.385, 20.422], [-3.995, 3.381, 20.417], [-7.364, 3.386, 20.4], [-12.342, 5.312, 21.187], [-15.657, 5.308, 21.193], [-2.296, 5.302, 21.158], [-5.704, 5.304, 21.151], [-9.028, 5.309, 21.178], [-12.339, 2.353, 21.908], [-15.658, 2.355, 21.908], [-2.304, 2.342, 21.87], [-5.687, 2.344, 21.862], [-9.023, 2.355, 21.894], [-10.68, 0.448, 22.678], [-14.001, 0.448, 22.684], [-0.639, 0.449, 22.646], [-4.0, 0.434, 22.589], [-7.353, 0.452, 22.639], [-12.343, 4.251, 23.487], [-15.674, 4.257, 23.494], [-2.306, 4.243, 23.434], [-5.687, 4.246, 23.428], [-9.02, 4.258, 23.479], [-10.676, 2.338, 24.288], [-14.01, 2.336, 24.295], [-0.662, 2.341, 24.257], [-4.0, 2.32, 24.199], [-7.331, 2.345, 24.248]]}, "structure_relaxed_in_r2scan": {"lattice_angstrom": [[0.0, 5.905, 0.0], [-16.703, 0.0, 0.0], [-8.138, -1.112, 41.041]], "species": ["Pd", "Pd", "Pd", "Pd", "Pd", "Si", "Si", "Si", "Si", "Si", "Si", "Si", "Si", "Si", "Si", "Pd", "Pd", "Pd", "Pd", "Pd", "Pd", "Pd", "Pd", "Pd", "Pd", "Sb", "Sb", "Ga", "Ga", "Ga", "Sb", "Sb", "Ga", "As", "As", "As", "As", "Ga", "Ga", "Ga", "Ga", "Ga", "Ga", "Ga", "Ga", "Sb", "Sb", "Sb", "Sb", "As", "Ga", "As", "Ga", "As", "Ga", "As", "Ga", "Ga", "Sb", "Ga", "Sb", "Ga", "Sb", "Ga", "Sb", "As", "Ga", "As", "Ga", "As", "Ga", "As", "Ga", "Ga", "Sb", "Ga", "Sb", "Ga", "Sb", "Ga", "Sb", "As", "Ga", "As", "Ga", "As", "Ga", "As", "Ga", "Ga", "Sb", "Ga", "Sb", "Ga", "Sb", "Ga", "Sb", "As", "As", "As", "As", "Ga", "Ga", "Ga", "Ga", "Ga", "Ga", "Ga", "Ga", "Sb", "Sb", "Sb", "Sb", "Ga", "Ga", "Ga", "As", "Ga", "Pd", "Pd", "Pd", "Pd", "Pd", "Pd", "Pd", "Pd", "Pd", "Pd", "Si", "Si", "Si", "Si", "Si", "Si", "Si", "Si", "Si", "Si", "Pd", "Pd", "Pd", "Pd", "Pd", "Pd", "Pd", "Pd", "Pd", "Pd", "Si", "Si", "Si", "Si", "Si", "Si", "Si", "Si", "Si", "Si", "Pd", "Pd", "Pd", "Pd", "Pd", "Pd", "Pd", "Pd", "Pd", "Pd", "Si", "Si", "Si", "Si", "Si", "Si", "Si", "Si", "Si", "Si", "Pd", "Pd", "Pd", "Pd", "Pd", "Pd", "Pd", "Pd", "Pd", "Pd", "Si", "Si", "Si", "Si", "Si", "Si", "Si", "Si", "Si", "Si", "Pd", "Pd", "Pd", "Pd", "Pd"], "cartesian_positions_angstrom": [[-12.56, 0.507, -16.253], [-2.517, 0.518, -16.152], [-5.89, 0.51, -16.149], [-15.903, 0.552, -16.181], [-9.231, 0.55, -16.166], [-14.19, 2.325, -15.422], [-10.942, 2.325, -15.42], [-0.842, 2.377, -15.347], [-7.571, 2.368, -15.344], [-4.203, 2.352, -15.327], [-12.573, 4.524, -14.617], [-15.856, 4.626, -14.56], [-9.269, 4.628, -14.549], [-2.519, 4.575, -14.487], [-5.891, 4.561, -14.473], [-14.109, 0.396, -13.907], [-4.205, 0.385, -13.857], [-11.042, 0.395, -13.882], [-7.589, 0.418, -13.846], [-0.814, 0.431, -13.843], [-10.902, 3.43, -13.317], [-14.237, 3.419, -13.314], [-0.77, 3.553, -13.199], [-7.658, 3.541, -13.19], [-4.189, 3.485, -13.131], [-6.063, 1.738, -11.768], [-2.304, 1.736, -11.755], [-12.5, 6.072, -11.549], [-0.177, 5.637, -11.496], [-8.161, 5.622, -11.486], [-10.148, 1.556, -11.539], [-14.843, 1.514, -11.503], [-4.175, 5.588, -11.447], [-12.515, 4.508, -9.505], [-0.035, 4.426, -9.338], [-8.312, 4.421, -9.328], [-4.172, 4.406, -9.296], [-6.259, 3.014, -9.418], [-10.455, 3.114, -9.413], [-2.083, 3.016, -9.415], [-14.591, 3.13, -9.416], [-12.525, 5.796, -7.337], [-16.693, 5.824, -7.278], [-8.355, 5.824, -7.275], [-4.173, 5.811, -7.258], [-10.448, 1.495, -7.336], [-14.6, 1.5, -7.34], [-6.259, 1.467, -7.314], [-2.088, 1.466, -7.312], [-12.527, 4.429, -5.22], [-14.615, 3.055, -5.22], [-8.351, 4.429, -5.22], [-10.439, 3.055, -5.22], [-4.176, 4.429, -5.22], [-6.264, 3.055, -5.22], [-16.703, 4.429, -5.22], [-2.088, 3.055, -5.22], [-12.527, 5.803, -3.132], [-14.615, 1.476, -3.132], [-8.351, 5.803, -3.132], [-10.439, 1.476, -3.132], [-4.176, 5.803, -3.132], [-6.264, 1.476, -3.132], [-16.703, 5.803, -3.132], [-2.088, 1.476, -3.132], [-12.527, 4.429, -1.044], [-14.615, 3.055, -1.044], [-8.351, 4.429, -1.044], [-10.439, 3.055, -1.044], [-4.176, 4.429, -1.044], [-6.264, 3.055, -1.044], [-16.703, 4.429, -1.044], [-2.088, 3.055, -1.044], [-12.527, 5.803, 1.044], [-14.615, 1.476, 1.044], [-8.351, 5.803, 1.044], [-10.439, 1.476, 1.044], [-4.176, 5.803, 1.044], [-6.264, 1.476, 1.044], [-16.703, 5.803, 1.044], [-2.088, 1.476, 1.044], [-12.527, 4.429, 3.132], [-14.615, 3.055, 3.132], [-8.351, 4.429, 3.132], [-10.439, 3.055, 3.132], [-4.176, 4.429, 3.132], [-6.264, 3.055, 3.132], [-16.703, 4.429, 3.132], [-2.088, 3.055, 3.132], [-12.527, 5.803, 5.22], [-14.615, 1.476, 5.22], [-8.351, 5.803, 5.22], [-10.439, 1.476, 5.22], [-4.176, 5.803, 5.22], [-6.264, 1.476, 5.22], [-16.703, 5.803, 5.22], [-2.088, 1.476, 5.22], [-12.525, 4.408, 7.215], [-8.333, 4.409, 7.242], [-0.018, 4.455, 7.29], [-4.17, 4.457, 7.312], [-10.429, 3.047, 7.331], [-14.63, 3.061, 7.339], [-2.103, 3.052, 7.378], [-6.232, 3.026, 7.377], [-12.488, 5.829, 9.212], [-8.412, 5.774, 9.293], [-16.627, 5.812, 9.395], [-4.149, 5.666, 9.553], [-10.423, 1.552, 9.483], [-14.565, 1.572, 9.507], [-6.278, 1.515, 9.593], [-2.091, 1.612, 9.665], [-2.376, 4.241, 11.115], [-8.883, 4.214, 11.177], [-15.825, 4.231, 11.182], [-12.388, 4.307, 11.206], [-5.588, 4.204, 11.24], [-10.663, 2.489, 11.989], [-14.085, 2.482, 11.999], [-7.216, 2.341, 12.03], [-3.955, 2.203, 12.035], [-0.741, 2.302, 12.061], [-10.678, 5.377, 12.78], [-14.055, 5.374, 12.798], [-7.289, 5.343, 12.85], [-0.726, 5.315, 12.855], [-3.938, 5.276, 12.917], [-9.006, 1.273, 13.358], [-12.362, 1.279, 13.366], [-15.707, 1.256, 13.41], [-5.614, 1.177, 13.476], [-2.337, 1.177, 13.514], [-3.995, 3.322, 14.258], [-7.331, 3.4, 14.256], [-0.654, 3.386, 14.277], [-10.66, 3.452, 14.246], [-14.046, 3.449, 14.264], [-9.029, 5.309, 15.08], [-15.681, 5.293, 15.101], [-12.357, 5.341, 15.105], [-5.667, 5.253, 15.167], [-2.3, 5.249, 15.206], [-12.349, 2.38, 15.672], [-15.677, 2.337, 15.724], [-2.325, 2.318, 15.736], [-5.67, 2.316, 15.724], [-9.014, 2.349, 15.694], [-10.684, 0.481, 16.504], [-14.015, 0.477, 16.518], [-0.628, 0.45, 16.548], [-3.998, 0.427, 16.558], [-7.357, 0.451, 16.511], [-12.35, 4.246, 17.336], [-15.678, 4.225, 17.348], [-2.317, 4.194, 17.414], [-5.669, 4.196, 17.385], [-9.02, 4.232, 17.324], [-10.7, 2.368, 18.081], [-13.993, 2.365, 18.095], [-0.641, 2.346, 18.105], [-3.997, 2.332, 18.11], [-7.351, 2.344, 18.083], [-10.679, 5.309, 18.805], [-14.016, 5.306, 18.814], [-0.619, 5.296, 18.829], [-4.002, 5.282, 18.836], [-7.367, 5.295, 18.8], [-12.343, 1.282, 19.57], [-15.663, 1.286, 19.57], [-2.313, 1.262, 19.55], [-5.687, 1.265, 19.541], [-9.027, 1.286, 19.55], [-10.686, 3.414, 20.393], [-14.004, 3.411, 20.405], [-0.627, 3.401, 20.401], [-3.997, 3.395, 20.405], [-7.364, 3.402, 20.379], [-12.347, 5.295, 21.181], [-15.661, 5.29, 21.181], [-2.303, 5.285, 21.153], [-5.696, 5.286, 21.145], [-9.026, 5.292, 21.163], [-12.34, 2.347, 21.86], [-15.668, 2.34, 21.859], [-2.304, 2.328, 21.818], [-5.694, 2.33, 21.809], [-9.022, 2.339, 21.842], [-10.68, 0.466, 22.634], [-14.006, 0.466, 22.644], [-0.64, 0.464, 22.603], [-4.001, 0.456, 22.552], [-7.354, 0.468, 22.593], [-12.343, 4.228, 23.476], [-15.688, 4.22, 23.461], [-2.307, 4.215, 23.408], [-5.687, 4.22, 23.402], [-9.008, 4.22, 23.442], [-10.679, 2.338, 24.242], [-14.008, 2.334, 24.25], [-0.67, 2.343, 24.216], [-4.005, 2.338, 24.148], [-7.322, 2.348, 24.207]]}}, {"contact_face": "(100)", "contact_strains_percent": [-3.2, -3.7], "area_angstrom2": 98.6, "formula": "As24Ga52Pd61Sb28Si50", "electron_barrier_eV": -0.02, "hole_barrier_eV": 0.43, "interface_energy_J_per_m2": 0.54, "k_mesh": [4, 2, 1], "largest_force_eV_per_angstrom": 0.102, "relaxation_settled": true, "thickest_mixed_layer_angstrom": 0.0, "contact_atoms": 111, "contact_atoms_over_3.6_angstrom_from_the_semiconductors": 84, "structure_from_the_learned_potential": {"lattice_angstrom": [[0.0, 5.905, 0.0], [-16.703, 0.0, 0.0], [-2.707, -1.055, 43.679]], "species": ["Pd", "Pd", "Pd", "Pd", "Pd", "Pd", "Pd", "Pd", "Pd", "Pd", "Si", "Si", "Si", "Si", "Si", "Si", "Si", "Si", "Si", "Si", "Pd", "Pd", "Pd", "Pd", "Pd", "Pd", "Pd", "Pd", "Pd", "Pd", "Sb", "Sb", "Ga", "Ga", "Sb", "Sb", "Ga", "Ga", "Ga", "As", "As", "As", "As", "Ga", "Ga", "Ga", "Ga", "Ga", "Ga", "Ga", "Sb", "Sb", "Sb", "Sb", "As", "Ga", "As", "Ga", "As", "Ga", "As", "Ga", "Ga", "Sb", "Ga", "Sb", "Ga", "Sb", "Ga", "Sb", "As", "Ga", "As", "Ga", "As", "Ga", "As", "Ga", "Ga", "Sb", "Ga", "Sb", "Ga", "Sb", "Ga", "Sb", "As", "Ga", "As", "Ga", "As", "Ga", "As", "Ga", "Ga", "Sb", "Ga", "Sb", "Ga", "Sb", "Ga", "Sb", "As", "As", "As", "As", "Ga", "Ga", "Ga", "Ga", "Ga", "Ga", "Ga", "Ga", "Sb", "Sb", "Sb", "Sb", "As", "As", "As", "Ga", "Ga", "As", "Ga", "Ga", "Ga", "Ga", "Ga", "Sb", "Ga", "Sb", "Sb", "Sb", "Pd", "Pd", "Pd", "Pd", "Pd", "Pd", "Pd", "Pd", "Pd", "Pd", "Pd", "Si", "Si", "Si", "Si", "Si", "Si", "Si", "Si", "Si", "Si", "Pd", "Pd", "Pd", "Pd", "Pd", "Pd", "Pd", "Pd", "Pd", "Pd", "Si", "Si", "Si", "Si", "Si", "Si", "Si", "Si", "Si", "Si", "Pd", "Pd", "Pd", "Pd", "Pd", "Pd", "Pd", "Pd", "Pd", "Pd", "Si", "Si", "Si", "Si", "Si", "Si", "Si", "Si", "Si", "Si", "Pd", "Pd", "Pd", "Pd", "Pd", "Pd", "Pd", "Pd", "Pd", "Pd", "Si", "Si", "Si", "Si", "Si", "Si", "Si", "Si", "Si", "Si"], "cartesian_positions_angstrom": [[-8.694, 0.732, -16.39], [-12.067, 0.733, -16.383], [-5.387, 0.735, -16.352], [-15.381, 0.735, -16.338], [-2.028, 0.723, -16.351], [-10.381, 2.964, -16.351], [-0.352, 2.98, -16.299], [-3.707, 2.979, -16.306], [-7.028, 2.986, -16.301], [-13.738, 2.987, -16.282], [-10.378, 5.179, -15.316], [-7.036, 5.199, -15.23], [-13.726, 5.206, -15.225], [-0.362, 5.216, -15.235], [-3.698, 5.215, -15.248], [-2.03, 2.285, -14.491], [-8.698, 2.285, -14.454], [-12.052, 2.288, -14.447], [-15.391, 2.305, -14.377], [-5.369, 2.307, -14.393], [-8.743, 5.905, -13.703], [-12.008, 5.909, -13.694], [-5.324, 5.928, -13.623], [-15.437, 5.926, -13.602], [-2.034, 5.949, -13.541], [-10.37, 3.556, -13.451], [-3.656, 3.636, -13.429], [-0.406, 3.634, -13.423], [-7.072, 3.607, -13.39], [-13.68, 3.621, -13.381], [-10.417, 1.325, -11.81], [-2.058, 2.067, -11.673], [-3.9, 5.717, -11.59], [-0.202, 5.73, -11.593], [-6.309, 1.624, -11.611], [-14.495, 1.662, -11.604], [-12.814, 5.471, -11.443], [-8.101, 5.554, -11.387], [-10.445, 2.923, -9.556], [-4.134, 4.561, -9.369], [-0.026, 4.566, -9.37], [-8.327, 4.306, -9.343], [-12.548, 4.316, -9.338], [-6.132, 3.082, -9.399], [-14.735, 3.086, -9.377], [-2.08, 3.209, -9.27], [-8.356, 5.783, -7.312], [-12.514, 5.789, -7.309], [-4.183, 5.85, -7.258], [-16.693, 5.848, -7.256], [-10.435, 1.459, -7.358], [-6.267, 1.48, -7.324], [-14.608, 1.477, -7.318], [-2.085, 1.494, -7.312], [-12.527, 4.429, -5.22], [-14.615, 3.055, -5.22], [-8.351, 4.429, -5.22], [-10.439, 3.055, -5.22], [-4.176, 4.429, -5.22], [-6.264, 3.055, -5.22], [-16.703, 4.429, -5.22], [-2.088, 3.055, -5.22], [-12.527, 5.803, -3.132], [-14.615, 1.476, -3.132], [-8.351, 5.803, -3.132], [-10.439, 1.476, -3.132], [-4.176, 5.803, -3.132], [-6.264, 1.476, -3.132], [-16.703, 5.803, -3.132], [-2.088, 1.476, -3.132], [-12.527, 4.429, -1.044], [-14.615, 3.055, -1.044], [-8.351, 4.429, -1.044], [-10.439, 3.055, -1.044], [-4.176, 4.429, -1.044], [-6.264, 3.055, -1.044], [-16.703, 4.429, -1.044], [-2.088, 3.055, -1.044], [-12.527, 5.803, 1.044], [-14.615, 1.476, 1.044], [-8.351, 5.803, 1.044], [-10.439, 1.476, 1.044], [-4.176, 5.803, 1.044], [-6.264, 1.476, 1.044], [-16.703, 5.803, 1.044], [-2.088, 1.476, 1.044], [-12.527, 4.429, 3.132], [-14.615, 3.055, 3.132], [-8.351, 4.429, 3.132], [-10.439, 3.055, 3.132], [-4.176, 4.429, 3.132], [-6.264, 3.055, 3.132], [-16.703, 4.429, 3.132], [-2.088, 3.055, 3.132], [-12.527, 5.803, 5.22], [-14.615, 1.476, 5.22], [-8.351, 5.803, 5.22], [-10.439, 1.476, 5.22], [-4.176, 5.803, 5.22], [-6.264, 1.476, 5.22], [-16.703, 5.803, 5.22], [-2.088, 1.476, 5.22], [-8.367, 4.416, 7.283], [-4.173, 4.411, 7.286], [-12.532, 4.431, 7.304], [-0.005, 4.422, 7.301], [-14.619, 3.058, 7.308], [-6.269, 3.044, 7.314], [-2.087, 3.04, 7.314], [-10.453, 3.038, 7.328], [-8.388, 5.812, 9.329], [-4.164, 5.776, 9.353], [-12.542, 5.828, 9.367], [-16.714, 5.801, 9.372], [-6.264, 1.427, 9.39], [-14.637, 1.477, 9.405], [-2.086, 1.468, 9.421], [-10.468, 1.506, 9.472], [-8.345, 4.357, 11.364], [-4.153, 4.348, 11.401], [-12.61, 4.493, 11.468], [-14.649, 3.12, 11.436], [-6.25, 3.019, 11.463], [-16.694, 4.487, 11.496], [-2.03, 3.07, 11.505], [-10.519, 3.156, 11.572], [-8.346, 5.806, 13.302], [-4.138, 5.75, 13.384], [-12.81, 5.798, 13.586], [-6.254, 1.406, 13.588], [-16.58, 5.815, 13.626], [-10.526, 1.354, 13.6], [-2.074, 1.467, 13.653], [-14.675, 1.835, 13.771], [-9.646, 3.867, 14.245], [-14.721, 5.473, 15.667], [-11.537, 5.421, 15.784], [-1.385, 5.446, 15.795], [-4.677, 5.481, 15.856], [-8.009, 5.48, 15.853], [-16.499, 1.904, 15.945], [-13.018, 1.911, 15.999], [-3.049, 1.937, 16.072], [-9.799, 1.824, 16.091], [-6.388, 1.951, 16.114], [-9.732, 4.124, 16.696], [-16.386, 4.144, 16.697], [-3.054, 4.153, 16.827], [-13.152, 4.118, 16.782], [-6.36, 4.172, 16.843], [-14.772, 1.217, 17.509], [-1.38, 1.21, 17.623], [-4.718, 1.224, 17.673], [-8.076, 1.198, 17.66], [-11.442, 1.176, 17.659], [-14.78, 4.905, 18.619], [-11.41, 4.861, 18.644], [-1.368, 4.889, 18.661], [-8.085, 4.877, 18.706], [-4.734, 4.888, 18.72], [-16.396, 2.648, 18.702], [-9.745, 2.628, 18.748], [-13.134, 2.636, 18.735], [-3.041, 2.646, 18.778], [-6.412, 2.637, 18.79], [-13.094, 0.364, 19.674], [-16.418, 0.401, 19.684], [-3.039, 0.376, 19.713], [-6.417, 0.375, 19.728], [-9.761, 0.37, 19.709], [-11.431, 3.332, 20.54], [-14.765, 3.347, 20.535], [-1.371, 3.346, 20.553], [-4.728, 3.334, 20.589], [-8.09, 3.331, 20.585], [-11.436, 5.57, 21.558], [-14.761, 5.574, 21.555], [-1.383, 5.58, 21.571], [-4.725, 5.581, 21.585], [-8.083, 5.577, 21.587], [-13.098, 1.908, 21.572], [-16.42, 1.914, 21.584], [-3.044, 1.916, 21.6], [-6.408, 1.912, 21.61], [-9.77, 1.906, 21.59], [-13.099, 4.152, 22.58], [-16.424, 4.156, 22.589], [-3.052, 4.164, 22.6], [-6.404, 4.165, 22.603], [-9.761, 4.157, 22.588], [-11.426, 1.202, 23.451], [-14.763, 1.201, 23.453], [-1.39, 1.204, 23.467], [-4.727, 1.206, 23.471], [-8.078, 1.207, 23.468], [-11.415, 4.86, 24.453], [-14.768, 4.862, 24.458], [-1.387, 4.864, 24.471], [-4.729, 4.866, 24.472], [-8.078, 4.861, 24.466], [-13.093, 2.623, 24.464], [-16.427, 2.621, 24.482], [-3.059, 2.626, 24.487], [-6.4, 2.624, 24.485], [-9.751, 2.62, 24.474], [-13.091, 0.374, 25.466], [-16.431, 0.39, 25.499], [-3.054, 0.382, 25.5], [-6.412, 0.379, 25.495], [-9.746, 0.385, 25.486], [-11.409, 3.325, 26.341], [-14.772, 3.325, 26.348], [-1.396, 3.341, 26.36], [-4.733, 3.325, 26.352], [-8.075, 3.338, 26.351]]}, "structure_relaxed_in_r2scan": {"lattice_angstrom": [[0.0, 5.905, 0.0], [-16.703, 0.0, 0.0], [-2.698, -1.055, 43.71]], "species": ["Pd", "Pd", "Pd", "Pd", "Pd", "Pd", "Pd", "Pd", "Pd", "Pd", "Si", "Si", "Si", "Si", "Si", "Si", "Si", "Si", "Si", "Si", "Pd", "Pd", "Pd", "Pd", "Pd", "Pd", "Pd", "Pd", "Pd", "Pd", "Sb", "Sb", "Ga", "Ga", "Sb", "Sb", "Ga", "Ga", "Ga", "As", "As", "As", "As", "Ga", "Ga", "Ga", "Ga", "Ga", "Ga", "Ga", "Sb", "Sb", "Sb", "Sb", "As", "Ga", "As", "Ga", "As", "Ga", "As", "Ga", "Ga", "Sb", "Ga", "Sb", "Ga", "Sb", "Ga", "Sb", "As", "Ga", "As", "Ga", "As", "Ga", "As", "Ga", "Ga", "Sb", "Ga", "Sb", "Ga", "Sb", "Ga", "Sb", "As", "Ga", "As", "Ga", "As", "Ga", "As", "Ga", "Ga", "Sb", "Ga", "Sb", "Ga", "Sb", "Ga", "Sb", "As", "As", "As", "As", "Ga", "Ga", "Ga", "Ga", "Ga", "Ga", "Ga", "Ga", "Sb", "Sb", "Sb", "Sb", "As", "As", "As", "Ga", "Ga", "As", "Ga", "Ga", "Ga", "Ga", "Ga", "Sb", "Ga", "Sb", "Sb", "Sb", "Pd", "Pd", "Pd", "Pd", "Pd", "Pd", "Pd", "Pd", "Pd", "Pd", "Pd", "Si", "Si", "Si", "Si", "Si", "Si", "Si", "Si", "Si", "Si", "Pd", "Pd", "Pd", "Pd", "Pd", "Pd", "Pd", "Pd", "Pd", "Pd", "Si", "Si", "Si", "Si", "Si", "Si", "Si", "Si", "Si", "Si", "Pd", "Pd", "Pd", "Pd", "Pd", "Pd", "Pd", "Pd", "Pd", "Pd", "Si", "Si", "Si", "Si", "Si", "Si", "Si", "Si", "Si", "Si", "Pd", "Pd", "Pd", "Pd", "Pd", "Pd", "Pd", "Pd", "Pd", "Pd", "Si", "Si", "Si", "Si", "Si", "Si", "Si", "Si", "Si", "Si"], "cartesian_positions_angstrom": [[-8.71, 0.726, -16.387], [-12.064, 0.729, -16.362], [-5.372, 0.736, -16.355], [-15.404, 0.74, -16.334], [-2.039, 0.728, -16.36], [-10.385, 2.989, -16.32], [-0.373, 3.015, -16.272], [-3.708, 3.01, -16.283], [-7.04, 2.999, -16.268], [-13.733, 3.004, -16.251], [-10.386, 5.203, -15.272], [-7.028, 5.212, -15.246], [-13.744, 5.22, -15.227], [-0.382, 5.253, -15.22], [-3.699, 5.241, -15.234], [-2.046, 2.29, -14.483], [-8.7, 2.291, -14.444], [-12.062, 2.292, -14.415], [-15.424, 2.31, -14.364], [-5.36, 2.308, -14.38], [-8.705, 5.933, -13.701], [-12.056, 5.928, -13.68], [-5.362, 5.932, -13.623], [-15.418, 5.934, -13.601], [-2.058, 5.966, -13.525], [-10.37, 3.563, -13.441], [-3.663, 3.661, -13.414], [-0.431, 3.667, -13.416], [-7.073, 3.616, -13.375], [-13.706, 3.62, -13.368], [-10.401, 1.316, -11.843], [-2.037, 2.085, -11.68], [-3.919, 5.714, -11.612], [-0.195, 5.716, -11.616], [-6.364, 1.624, -11.6], [-14.441, 1.647, -11.589], [-12.833, 5.402, -11.442], [-8.027, 5.408, -11.431], [-10.441, 2.892, -9.58], [-4.13, 4.586, -9.372], [-0.029, 4.59, -9.369], [-8.325, 4.284, -9.317], [-12.548, 4.293, -9.315], [-6.114, 3.071, -9.405], [-14.754, 3.076, -9.394], [-2.08, 3.228, -9.28], [-8.356, 5.776, -7.315], [-12.515, 5.781, -7.312], [-4.175, 5.854, -7.25], [-16.696, 5.856, -7.246], [-10.434, 1.45, -7.356], [-6.266, 1.477, -7.321], [-14.605, 1.478, -7.317], [-2.084, 1.506, -7.316], [-12.527, 4.429, -5.22], [-14.615, 3.055, -5.22], [-8.351, 4.429, -5.22], [-10.439, 3.055, -5.22], [-4.176, 4.429, -5.22], [-6.264, 3.055, -5.22], [-16.703, 4.429, -5.22], [-2.088, 3.055, -5.22], [-12.527, 5.803, -3.132], [-14.615, 1.476, -3.132], [-8.351, 5.803, -3.132], [-10.439, 1.476, -3.132], [-4.176, 5.803, -3.132], [-6.264, 1.476, -3.132], [-16.703, 5.803, -3.132], [-2.088, 1.476, -3.132], [-12.527, 4.429, -1.044], [-14.615, 3.055, -1.044], [-8.351, 4.429, -1.044], [-10.439, 3.055, -1.044], [-4.176, 4.429, -1.044], [-6.264, 3.055, -1.044], [-16.703, 4.429, -1.044], [-2.088, 3.055, -1.044], [-12.527, 5.803, 1.044], [-14.615, 1.476, 1.044], [-8.351, 5.803, 1.044], [-10.439, 1.476, 1.044], [-4.176, 5.803, 1.044], [-6.264, 1.476, 1.044], [-16.703, 5.803, 1.044], [-2.088, 1.476, 1.044], [-12.527, 4.429, 3.132], [-14.615, 3.055, 3.132], [-8.351, 4.429, 3.132], [-10.439, 3.055, 3.132], [-4.176, 4.429, 3.132], [-6.264, 3.055, 3.132], [-16.703, 4.429, 3.132], [-2.088, 3.055, 3.132], [-12.527, 5.803, 5.22], [-14.615, 1.476, 5.22], [-8.351, 5.803, 5.22], [-10.439, 1.476, 5.22], [-4.176, 5.803, 5.22], [-6.264, 1.476, 5.22], [-16.703, 5.803, 5.22], [-2.088, 1.476, 5.22], [-8.368, 4.41, 7.278], [-4.17, 4.407, 7.283], [-12.53, 4.425, 7.299], [-0.005, 4.415, 7.296], [-14.619, 3.055, 7.311], [-6.266, 3.041, 7.324], [-2.085, 3.035, 7.321], [-10.455, 3.031, 7.337], [-8.388, 5.814, 9.321], [-4.161, 5.769, 9.356], [-12.536, 5.825, 9.355], [-16.708, 5.797, 9.361], [-6.26, 1.417, 9.396], [-14.631, 1.463, 9.394], [-2.08, 1.455, 9.422], [-10.467, 1.504, 9.483], [-8.349, 4.339, 11.318], [-4.15, 4.313, 11.373], [-12.619, 4.489, 11.451], [-14.646, 3.102, 11.422], [-6.257, 3.015, 11.462], [-16.683, 4.466, 11.478], [-2.016, 3.062, 11.497], [-10.527, 3.174, 11.573], [-8.33, 5.763, 13.296], [-4.162, 5.713, 13.357], [-12.757, 5.832, 13.548], [-6.254, 1.385, 13.542], [-16.604, 5.8, 13.589], [-10.498, 1.348, 13.523], [-2.085, 1.401, 13.579], [-14.689, 1.771, 13.723], [-9.663, 3.851, 14.247], [-14.739, 5.469, 15.663], [-11.568, 5.394, 15.778], [-1.339, 5.452, 15.798], [-4.644, 5.525, 15.838], [-8.05, 5.498, 15.858], [-16.486, 1.949, 15.919], [-13.02, 1.934, 15.959], [-2.953, 1.997, 16.017], [-9.866, 1.832, 16.074], [-6.397, 1.986, 16.061], [-9.734, 4.119, 16.697], [-16.377, 4.158, 16.763], [-3.059, 4.192, 16.837], [-13.167, 4.124, 16.823], [-6.351, 4.209, 16.794], [-14.767, 1.215, 17.495], [-1.363, 1.216, 17.621], [-4.701, 1.272, 17.601], [-8.077, 1.233, 17.616], [-11.466, 1.166, 17.653], [-14.779, 4.918, 18.626], [-11.426, 4.868, 18.628], [-1.354, 4.907, 18.648], [-8.074, 4.899, 18.68], [-4.733, 4.926, 18.703], [-16.38, 2.626, 18.699], [-9.756, 2.618, 18.735], [-13.147, 2.613, 18.731], [-3.035, 2.643, 18.748], [-6.396, 2.641, 18.75], [-13.085, 0.361, 19.738], [-16.419, 0.403, 19.75], [-3.037, 0.382, 19.749], [-6.423, 0.382, 19.756], [-9.758, 0.359, 19.744], [-11.433, 3.325, 20.528], [-14.762, 3.334, 20.547], [-1.364, 3.336, 20.542], [-4.727, 3.33, 20.551], [-8.09, 3.325, 20.542], [-11.431, 5.56, 21.578], [-14.753, 5.566, 21.567], [-1.387, 5.576, 21.587], [-4.713, 5.576, 21.583], [-8.091, 5.574, 21.588], [-13.087, 1.932, 21.638], [-16.419, 1.936, 21.654], [-3.048, 1.947, 21.634], [-6.404, 1.936, 21.624], [-9.771, 1.931, 21.616], [-13.093, 4.173, 22.634], [-16.424, 4.176, 22.63], [-3.05, 4.183, 22.64], [-6.404, 4.187, 22.619], [-9.758, 4.172, 22.625], [-11.415, 1.226, 23.455], [-14.762, 1.219, 23.464], [-1.396, 1.229, 23.468], [-4.728, 1.239, 23.452], [-8.076, 1.233, 23.446], [-11.416, 4.883, 24.457], [-14.771, 4.88, 24.462], [-1.377, 4.891, 24.472], [-4.732, 4.896, 24.444], [-8.081, 4.89, 24.452], [-13.091, 2.615, 24.505], [-16.431, 2.618, 24.525], [-3.06, 2.628, 24.517], [-6.404, 2.626, 24.496], [-9.74, 2.619, 24.506], [-13.095, 0.364, 25.526], [-16.424, 0.385, 25.562], [-3.056, 0.38, 25.552], [-6.41, 0.382, 25.54], [-9.743, 0.382, 25.541], [-11.406, 3.316, 26.328], [-14.765, 3.321, 26.339], [-1.396, 3.336, 26.355], [-4.741, 3.332, 26.319], [-8.074, 3.335, 26.334]]}}, {"contact_face": "(010)", "contact_strains_percent": [5.8, 2.2], "area_angstrom2": 74.0, "formula": "As18Ga40Pd33Sb21Si29", "electron_barrier_eV": 0.17, "hole_barrier_eV": 0.24, "interface_energy_J_per_m2": 0.62, "rough_electron_barriers_at_the_semiconductors_upper_and_lower_faces_from_the_field_in_its_middle_eV": [0.23, 0.11], "k_mesh": [4, 2, 1], "largest_force_eV_per_angstrom": 0.108, "relaxation_settled": true, "thickest_mixed_layer_angstrom": 0.0, "contact_atoms": 62, "contact_atoms_over_3.6_angstrom_from_the_semiconductors": 42, "structure_from_the_learned_potential": {"lattice_angstrom": [[0.0, 5.905, 0.0], [-12.527, 0.0, 0.0], [-3.242, -1.231, 40.598]], "species": ["Si", "Si", "Si", "Si", "Pd", "Pd", "Pd", "Pd", "Pd", "Pd", "Pd", "Pd", "Si", "Si", "Si", "Si", "Pd", "Pd", "Si", "Pd", "Pd", "Si", "Ga", "Sb", "Ga", "Ga", "Sb", "Sb", "Ga", "As", "As", "Ga", "As", "Ga", "Ga", "Ga", "Ga", "Ga", "Sb", "Sb", "Sb", "As", "Ga", "As", "Ga", "As", "Ga", "Ga", "Sb", "Ga", "Sb", "Ga", "Sb", "As", "Ga", "As", "Ga", "As", "Ga", "Ga", "Sb", "Ga", "Sb", "Ga", "Sb", "As", "Ga", "As", "Ga", "As", "Ga", "Ga", "Sb", "Ga", "Sb", "Ga", "Sb", "As", "As", "As", "Ga", "Ga", "Ga", "Ga", "Ga", "Sb", "Ga", "Sb", "Sb", "As", "Ga", "As", "Ga", "As", "Ga", "Sb", "Ga", "Sb", "Ga", "Ga", "Sb", "Pd", "Pd", "Si", "Si", "Si", "Pd", "Pd", "Pd", "Si", "Si", "Si", "Pd", "Si", "Pd", "Pd", "Pd", "Pd", "Pd", "Pd", "Pd", "Si", "Si", "Si", "Si", "Si", "Si", "Pd", "Pd", "Pd", "Pd", "Si", "Si", "Pd", "Pd", "Si", "Si", "Si", "Si", "Pd", "Pd"], "cartesian_positions_angstrom": [[-9.352, 1.742, -16.868], [-5.46, 4.687, -16.842], [-11.74, 4.711, -16.82], [-3.112, 1.765, -16.724], [-0.813, 2.788, -16.797], [-7.731, 5.749, -16.784], [-1.505, 5.753, -16.785], [-7.087, 2.788, -16.792], [-3.942, 5.76, -15.332], [-10.91, 2.796, -15.316], [-4.65, 2.936, -15.265], [-10.199, 5.796, -15.256], [-12.507, 0.87, -15.145], [-2.365, 3.842, -15.118], [-6.143, 0.946, -15.111], [-8.64, 3.88, -15.129], [-0.841, 2.636, -13.786], [-7.776, 5.683, -13.758], [-9.295, 1.738, -13.767], [-1.51, 5.611, -13.712], [-7.025, 2.783, -13.741], [-5.436, 4.686, -13.594], [-11.697, 4.517, -13.52], [-2.146, 1.532, -11.727], [-4.272, 5.732, -11.653], [-0.032, 5.783, -11.446], [-6.243, 1.615, -11.502], [-10.433, 1.489, -11.441], [-8.266, 5.91, -11.184], [-4.148, 4.485, -9.439], [-0.019, 4.427, -9.375], [-2.105, 3.044, -9.479], [-8.327, 4.405, -9.279], [-10.443, 3.117, -9.378], [-6.212, 3.11, -9.36], [-4.154, 5.795, -7.312], [-0.021, 5.803, -7.298], [-8.349, 5.835, -7.262], [-2.093, 1.495, -7.344], [-10.455, 1.478, -7.318], [-6.238, 1.475, -7.31], [-8.351, 4.429, -5.22], [-10.439, 3.055, -5.22], [-4.176, 4.429, -5.22], [-6.264, 3.055, -5.22], [-12.527, 4.429, -5.22], [-2.088, 3.055, -5.22], [-8.351, 5.803, -3.132], [-10.439, 1.476, -3.132], [-4.176, 5.803, -3.132], [-6.264, 1.476, -3.132], [-12.527, 5.803, -3.132], [-2.088, 1.476, -3.132], [-8.351, 4.429, -1.044], [-10.439, 3.055, -1.044], [-4.176, 4.429, -1.044], [-6.264, 3.055, -1.044], [-12.527, 4.429, -1.044], [-2.088, 3.055, -1.044], [-8.351, 5.803, 1.044], [-10.439, 1.476, 1.044], [-4.176, 5.803, 1.044], [-6.264, 1.476, 1.044], [-12.527, 5.803, 1.044], [-2.088, 1.476, 1.044], [-8.351, 4.429, 3.132], [-10.439, 3.055, 3.132], [-4.176, 4.429, 3.132], [-6.264, 3.055, 3.132], [-12.527, 4.429, 3.132], [-2.088, 3.055, 3.132], [-8.351, 5.803, 5.22], [-10.439, 1.476, 5.22], [-4.176, 5.803, 5.22], [-6.264, 1.476, 5.22], [-12.527, 5.803, 5.22], [-2.088, 1.476, 5.22], [-4.183, 4.418, 7.278], [-12.512, 4.419, 7.301], [-8.368, 4.432, 7.322], [-2.078, 3.058, 7.298], [-6.286, 3.059, 7.303], [-10.433, 3.028, 7.339], [-4.206, 5.846, 9.308], [-12.491, 5.786, 9.387], [-2.066, 1.446, 9.36], [-8.381, 5.782, 9.436], [-6.31, 1.481, 9.394], [-10.438, 1.491, 9.484], [-4.198, 4.4, 11.307], [-2.047, 3.174, 11.321], [-12.488, 4.474, 11.503], [-6.297, 3.058, 11.488], [-8.391, 4.439, 11.577], [-10.454, 3.016, 11.646], [-2.175, 1.583, 13.375], [-4.056, 5.586, 13.426], [-6.174, 1.318, 13.502], [-0.08, 5.744, 13.712], [-8.328, 5.52, 13.879], [-10.432, 1.509, 13.89], [-3.495, 3.469, 15.024], [-7.93, 1.682, 15.691], [-5.681, 2.718, 15.681], [-11.843, 2.667, 15.811], [-3.125, 5.661, 15.812], [-0.83, 4.622, 15.86], [-7.177, 4.605, 15.883], [-1.578, 1.64, 15.98], [-6.409, 0.585, 17.232], [-8.735, 3.467, 17.231], [-12.483, 0.48, 17.278], [-4.101, 1.544, 17.298], [-2.458, 3.494, 17.35], [-4.774, 4.553, 17.407], [-11.011, 4.395, 17.416], [-10.287, 1.567, 17.486], [-1.607, 1.595, 18.896], [-7.869, 1.567, 18.948], [-7.187, 4.526, 18.931], [-0.916, 4.565, 18.962], [-9.473, 5.558, 18.884], [-3.224, 5.594, 18.958], [-5.592, 2.618, 18.947], [-11.83, 2.641, 18.996], [-2.442, 3.488, 20.565], [-8.694, 3.497, 20.555], [-10.273, 1.566, 20.565], [-4.02, 1.567, 20.536], [-11.016, 4.536, 20.553], [-4.77, 4.518, 20.546], [-0.092, 0.552, 20.554], [-6.357, 0.532, 20.561], [-0.883, 4.529, 22.183], [-7.146, 4.528, 22.18], [-9.476, 5.57, 22.181], [-3.236, 5.56, 22.183], [-11.823, 2.613, 22.179], [-5.563, 2.601, 22.183], [-1.643, 1.582, 22.192], [-7.887, 1.569, 22.198]]}, "structure_relaxed_in_r2scan": {"lattice_angstrom": [[0.0, 5.905, 0.0], [-12.527, 0.0, 0.0], [-3.24, -1.228, 40.558]], "species": ["Si", "Si", "Si", "Si", "Pd", "Pd", "Pd", "Pd", "Pd", "Pd", "Pd", "Pd", "Si", "Si", "Si", "Si", "Pd", "Pd", "Si", "Pd", "Pd", "Si", "Ga", "Sb", "Ga", "Ga", "Sb", "Sb", "Ga", "As", "As", "Ga", "As", "Ga", "Ga", "Ga", "Ga", "Ga", "Sb", "Sb", "Sb", "As", "Ga", "As", "Ga", "As", "Ga", "Ga", "Sb", "Ga", "Sb", "Ga", "Sb", "As", "Ga", "As", "Ga", "As", "Ga", "Ga", "Sb", "Ga", "Sb", "Ga", "Sb", "As", "Ga", "As", "Ga", "As", "Ga", "Ga", "Sb", "Ga", "Sb", "Ga", "Sb", "As", "As", "As", "Ga", "Ga", "Ga", "Ga", "Ga", "Sb", "Ga", "Sb", "Sb", "As", "Ga", "As", "Ga", "As", "Ga", "Sb", "Ga", "Sb", "Ga", "Ga", "Sb", "Pd", "Pd", "Si", "Si", "Si", "Pd", "Pd", "Pd", "Si", "Si", "Si", "Pd", "Si", "Pd", "Pd", "Pd", "Pd", "Pd", "Pd", "Pd", "Si", "Si", "Si", "Si", "Si", "Si", "Pd", "Pd", "Pd", "Pd", "Si", "Si", "Pd", "Pd", "Si", "Si", "Si", "Si", "Pd", "Pd"], "cartesian_positions_angstrom": [[-9.365, 1.71, -16.851], [-5.466, 4.669, -16.801], [-11.734, 4.701, -16.804], [-3.099, 1.755, -16.708], [-0.818, 2.78, -16.802], [-7.718, 5.726, -16.793], [-1.498, 5.737, -16.793], [-7.124, 2.784, -16.718], [-3.923, 5.762, -15.293], [-10.935, 2.79, -15.303], [-4.622, 2.942, -15.247], [-10.203, 5.808, -15.225], [-12.514, 0.861, -15.17], [-2.36, 3.864, -15.165], [-6.132, 0.963, -15.099], [-8.684, 3.897, -15.071], [-0.906, 2.617, -13.81], [-7.761, 5.693, -13.738], [-9.306, 1.74, -13.761], [-1.486, 5.587, -13.649], [-7.037, 2.789, -13.731], [-5.468, 4.694, -13.603], [-11.721, 4.479, -13.539], [-2.168, 1.542, -11.724], [-4.267, 5.718, -11.693], [-0.028, 5.835, -11.425], [-6.22, 1.611, -11.499], [-10.418, 1.49, -11.429], [-8.254, 5.904, -11.161], [-4.148, 4.502, -9.456], [-0.028, 4.44, -9.38], [-2.106, 3.049, -9.492], [-8.324, 4.397, -9.267], [-10.452, 3.124, -9.378], [-6.208, 3.113, -9.353], [-4.148, 5.794, -7.316], [-0.026, 5.811, -7.295], [-8.346, 5.846, -7.258], [-2.092, 1.504, -7.351], [-10.458, 1.479, -7.327], [-6.23, 1.473, -7.312], [-8.351, 4.429, -5.22], [-10.439, 3.055, -5.22], [-4.176, 4.429, -5.22], [-6.264, 3.055, -5.22], [-12.527, 4.429, -5.22], [-2.088, 3.055, -5.22], [-8.351, 5.803, -3.132], [-10.439, 1.476, -3.132], [-4.176, 5.803, -3.132], [-6.264, 1.476, -3.132], [-12.527, 5.803, -3.132], [-2.088, 1.476, -3.132], [-8.351, 4.429, -1.044], [-10.439, 3.055, -1.044], [-4.176, 4.429, -1.044], [-6.264, 3.055, -1.044], [-12.527, 4.429, -1.044], [-2.088, 3.055, -1.044], [-8.351, 5.803, 1.044], [-10.439, 1.476, 1.044], [-4.176, 5.803, 1.044], [-6.264, 1.476, 1.044], [-12.527, 5.803, 1.044], [-2.088, 1.476, 1.044], [-8.351, 4.429, 3.132], [-10.439, 3.055, 3.132], [-4.176, 4.429, 3.132], [-6.264, 3.055, 3.132], [-12.527, 4.429, 3.132], [-2.088, 3.055, 3.132], [-8.351, 5.803, 5.22], [-10.439, 1.476, 5.22], [-4.176, 5.803, 5.22], [-6.264, 1.476, 5.22], [-12.527, 5.803, 5.22], [-2.088, 1.476, 5.22], [-4.186, 4.424, 7.277], [-12.507, 4.425, 7.304], [-8.369, 4.441, 7.327], [-2.077, 3.066, 7.296], [-6.292, 3.067, 7.303], [-10.43, 3.032, 7.344], [-4.203, 5.859, 9.307], [-12.483, 5.798, 9.392], [-2.061, 1.454, 9.352], [-8.377, 5.794, 9.446], [-6.31, 1.491, 9.391], [-10.43, 1.506, 9.499], [-4.189, 4.404, 11.286], [-2.045, 3.158, 11.33], [-12.491, 4.478, 11.502], [-6.283, 3.075, 11.484], [-8.379, 4.442, 11.59], [-10.457, 3.022, 11.676], [-2.187, 1.583, 13.361], [-4.023, 5.542, 13.439], [-6.111, 1.334, 13.461], [-0.076, 5.754, 13.713], [-8.291, 5.555, 13.86], [-10.431, 1.52, 13.913], [-3.534, 3.475, 15.016], [-7.935, 1.686, 15.608], [-5.711, 2.755, 15.669], [-11.857, 2.657, 15.827], [-3.084, 5.634, 15.867], [-0.821, 4.611, 15.869], [-7.268, 4.606, 15.922], [-1.568, 1.641, 15.98], [-6.429, 0.572, 17.244], [-8.735, 3.411, 17.278], [-12.484, 0.458, 17.302], [-4.142, 1.527, 17.266], [-2.462, 3.479, 17.362], [-4.791, 4.526, 17.387], [-10.967, 4.391, 17.371], [-10.283, 1.544, 17.477], [-1.599, 1.608, 18.909], [-7.868, 1.587, 18.964], [-7.189, 4.537, 18.909], [-0.919, 4.577, 18.982], [-9.465, 5.553, 18.892], [-3.225, 5.597, 18.934], [-5.593, 2.628, 18.932], [-11.832, 2.68, 18.973], [-2.449, 3.455, 20.557], [-8.681, 3.48, 20.551], [-10.295, 1.558, 20.529], [-4.056, 1.548, 20.539], [-10.981, 4.514, 20.593], [-4.758, 4.496, 20.541], [-0.077, 0.524, 20.544], [-6.367, 0.496, 20.558], [-0.902, 4.536, 22.154], [-7.174, 4.55, 22.182], [-9.476, 5.628, 22.187], [-3.222, 5.578, 22.152], [-11.809, 2.623, 22.17], [-5.573, 2.632, 22.166], [-1.618, 1.605, 22.159], [-7.876, 1.594, 22.185]]}}, {"contact_face": "(010)", "contact_strains_percent": [-0.2, -3.7], "area_angstrom2": 98.6, "formula": "As24Ga48Pd48Sb24Si42", "electron_barrier_eV": 0.37, "hole_barrier_eV": 0.04, "interface_energy_J_per_m2": 0.69, "rough_electron_barriers_at_the_semiconductors_upper_and_lower_faces_from_the_field_in_its_middle_eV": [0.48, 0.26], "k_mesh": [4, 2, 1], "largest_force_eV_per_angstrom": 0.058, "relaxation_settled": true, "thickest_mixed_layer_angstrom": 0.3, "contact_atoms": 90, "contact_atoms_over_3.6_angstrom_from_the_semiconductors": 60, "structure_from_the_learned_potential": {"lattice_angstrom": [[0.0, 5.905, 0.0], [-16.703, 0.0, 0.0], [-2.162, 1.873, 38.543]], "species": ["Pd", "Pd", "Pd", "Pd", "Si", "Si", "Si", "Si", "Si", "Pd", "Pd", "Si", "Pd", "Pd", "Pd", "Pd", "Si", "Pd", "Pd", "Si", "Si", "Si", "Sb", "Ga", "Sb", "Ga", "Ga", "Sb", "Ga", "Sb", "As", "As", "Ga", "Ga", "As", "As", "Ga", "Ga", "Ga", "Ga", "Ga", "Ga", "Sb", "Sb", "Sb", "Sb", "As", "Ga", "As", "Ga", "As", "Ga", "As", "Ga", "Ga", "Sb", "Ga", "Sb", "Ga", "Sb", "Ga", "Sb", "As", "Ga", "As", "Ga", "As", "Ga", "As", "Ga", "Ga", "Sb", "Ga", "Sb", "Ga", "Sb", "Ga", "Sb", "As", "Ga", "As", "Ga", "As", "Ga", "As", "Ga", "Ga", "Sb", "Ga", "Sb", "Ga", "Sb", "Ga", "Sb", "As", "As", "As", "As", "Ga", "Ga", "Ga", "Ga", "Ga", "Ga", "Ga", "Ga", "Sb", "Sb", "Sb", "Sb", "As", "As", "As", "Ga", "As", "Ga", "Ga", "Pd", "Pd", "Ga", "Pd", "Pd", "Pd", "Pd", "Si", "Si", "Si", "Si", "Si", "Si", "Si", "Si", "Pd", "Pd", "Pd", "Pd", "Pd", "Pd", "Pd", "Pd", "Pd", "Si", "Si", "Si", "Pd", "Pd", "Pd", "Si", "Si", "Si", "Si", "Si", "Si", "Pd", "Pd", "Pd", "Si", "Si", "Si", "Pd", "Pd", "Pd", "Pd", "Pd", "Pd", "Si", "Si", "Si", "Pd", "Pd", "Pd", "Si", "Si", "Si", "Si", "Si", "Si", "Pd", "Pd", "Pd", "Si", "Si", "Si", "Pd", "Pd", "Pd"], "cartesian_positions_angstrom": [[-8.763, 5.92, -15.454], [-3.235, 5.896, -15.47], [-5.951, 5.225, -15.417], [-0.434, 5.207, -15.386], [-5.073, 1.579, -15.341], [-13.34, 3.692, -15.22], [-10.538, 1.621, -15.245], [-16.288, 1.587, -15.248], [-7.832, 3.663, -15.27], [-14.39, 5.901, -15.238], [-11.508, 5.253, -15.221], [-2.292, 3.657, -15.247], [-6.107, 2.995, -13.762], [-14.522, 2.339, -13.728], [-3.407, 2.28, -13.72], [-0.665, 2.936, -13.654], [-4.272, 4.528, -13.676], [-11.588, 2.97, -13.605], [-8.799, 2.254, -13.586], [-12.703, 0.7, -13.53], [-9.6, 4.532, -13.56], [-15.601, 4.518, -13.512], [-6.371, 1.393, -11.722], [-8.605, 5.733, -11.627], [-1.88, 1.386, -11.694], [-4.136, 5.752, -11.574], [-16.494, 5.595, -11.451], [-10.502, 1.724, -11.437], [-12.53, 5.95, -11.182], [-14.668, 1.554, -11.249], [-4.169, 4.374, -9.478], [-8.328, 4.502, -9.424], [-6.295, 3.011, -9.566], [-2.08, 2.961, -9.524], [-0.043, 4.411, -9.305], [-12.503, 4.455, -9.269], [-10.381, 3.171, -9.291], [-14.634, 3.172, -9.249], [-4.187, 5.751, -7.361], [-8.297, 5.818, -7.306], [-0.051, 5.826, -7.277], [-12.514, 5.857, -7.244], [-6.235, 1.507, -7.373], [-2.131, 1.481, -7.342], [-10.401, 1.48, -7.299], [-14.631, 1.466, -7.274], [-12.527, 4.429, -5.22], [-14.615, 3.055, -5.22], [-8.351, 4.429, -5.22], [-10.439, 3.055, -5.22], [-4.176, 4.429, -5.22], [-6.264, 3.055, -5.22], [-16.703, 4.429, -5.22], [-2.088, 3.055, -5.22], [-12.527, 5.803, -3.132], [-14.615, 1.476, -3.132], [-8.351, 5.803, -3.132], [-10.439, 1.476, -3.132], [-4.176, 5.803, -3.132], [-6.264, 1.476, -3.132], [-16.703, 5.803, -3.132], [-2.088, 1.476, -3.132], [-12.527, 4.429, -1.044], [-14.615, 3.055, -1.044], [-8.351, 4.429, -1.044], [-10.439, 3.055, -1.044], [-4.176, 4.429, -1.044], [-6.264, 3.055, -1.044], [-16.703, 4.429, -1.044], [-2.088, 3.055, -1.044], [-12.527, 5.803, 1.044], [-14.615, 1.476, 1.044], [-8.351, 5.803, 1.044], [-10.439, 1.476, 1.044], [-4.176, 5.803, 1.044], [-6.264, 1.476, 1.044], [-16.703, 5.803, 1.044], [-2.088, 1.476, 1.044], [-12.527, 4.429, 3.132], [-14.615, 3.055, 3.132], [-8.351, 4.429, 3.132], [-10.439, 3.055, 3.132], [-4.176, 4.429, 3.132], [-6.264, 3.055, 3.132], [-16.703, 4.429, 3.132], [-2.088, 3.055, 3.132], [-12.527, 5.803, 5.22], [-14.615, 1.476, 5.22], [-8.351, 5.803, 5.22], [-10.439, 1.476, 5.22], [-4.176, 5.803, 5.22], [-6.264, 1.476, 5.22], [-16.703, 5.803, 5.22], [-2.088, 1.476, 5.22], [-12.494, 4.417, 7.216], [-0.056, 4.375, 7.219], [-4.166, 4.345, 7.208], [-8.341, 4.438, 7.282], [-14.628, 3.149, 7.224], [-10.418, 3.04, 7.393], [-6.258, 3.002, 7.431], [-2.114, 2.916, 7.463], [-12.449, 5.949, 9.112], [-0.038, 5.83, 9.175], [-4.231, 5.75, 9.18], [-8.382, 6.021, 9.186], [-14.61, 1.485, 9.183], [-6.209, 1.52, 9.687], [-10.474, 1.68, 9.688], [-2.129, 1.377, 9.748], [-4.205, 4.105, 11.098], [-16.48, 4.342, 11.214], [-12.894, 5.012, 11.334], [-14.286, 2.965, 11.316], [-8.596, 4.962, 11.388], [-10.76, 4.137, 12.043], [-1.968, 3.716, 12.252], [-5.252, 2.039, 12.408], [-10.928, 1.719, 12.586], [-7.254, 3.435, 12.642], [-2.497, 1.272, 12.697], [-16.48, 2.069, 12.786], [-8.182, 1.128, 12.745], [-13.731, 1.084, 12.848], [-4.355, 5.686, 12.8], [-15.691, 5.696, 12.968], [-6.387, 0.611, 14.205], [-9.287, 2.515, 14.295], [-0.876, 0.632, 14.396], [-3.617, 2.568, 14.358], [-14.698, 2.611, 14.427], [-11.921, 0.528, 14.41], [-5.427, 4.19, 14.448], [-2.662, 4.894, 14.485], [-13.862, 4.872, 14.608], [-11.062, 4.112, 14.592], [-8.246, 4.86, 14.561], [-16.58, 4.216, 14.689], [-13.726, 1.228, 16.262], [-2.611, 1.221, 16.24], [-8.182, 1.234, 16.173], [-12.802, 3.491, 16.23], [-1.69, 3.496, 16.212], [-7.231, 3.489, 16.147], [-16.528, 1.917, 16.233], [-5.401, 1.912, 16.105], [-10.96, 1.88, 16.27], [-15.552, 5.59, 16.304], [-4.449, 5.56, 16.183], [-10.012, 5.531, 16.172], [-14.732, 2.584, 18.005], [-3.607, 2.592, 17.956], [-9.147, 2.587, 17.926], [-13.787, 4.872, 18.013], [-2.654, 4.878, 17.978], [-8.208, 4.88, 17.919], [-11.955, 0.521, 17.988], [-0.813, 0.55, 17.989], [-6.373, 0.554, 17.899], [-10.994, 4.15, 17.95], [-16.568, 4.158, 17.988], [-5.436, 4.149, 17.911], [-13.766, 1.19, 19.766], [-2.618, 1.208, 19.714], [-8.181, 1.199, 19.678], [-12.815, 3.479, 19.755], [-1.65, 3.486, 19.728], [-7.234, 3.49, 19.67], [-16.532, 1.928, 19.765], [-5.404, 1.925, 19.69], [-10.968, 1.921, 19.714], [-15.607, 5.512, 19.798], [-4.463, 5.534, 19.696], [-10.012, 5.534, 19.693], [-14.732, 2.56, 21.566], [-3.602, 2.577, 21.493], [-9.152, 2.571, 21.469], [-13.778, 4.861, 21.528], [-2.662, 4.846, 21.417], [-8.227, 4.843, 21.403], [-11.948, 0.516, 21.449], [-0.836, 0.535, 21.507], [-6.412, 0.518, 21.403], [-10.992, 4.165, 21.449], [-16.571, 4.153, 21.605], [-5.438, 4.168, 21.465]]}, "structure_relaxed_in_r2scan": {"lattice_angstrom": [[0.0, 5.905, 0.0], [-16.703, 0.0, 0.0], [-2.166, 1.876, 38.543]], "species": ["Pd", "Pd", "Pd", "Pd", "Si", "Si", "Si", "Si", "Si", "Pd", "Pd", "Si", "Pd", "Pd", "Pd", "Pd", "Si", "Pd", "Pd", "Si", "Si", "Si", "Sb", "Ga", "Sb", "Ga", "Ga", "Sb", "Ga", "Sb", "As", "As", "Ga", "Ga", "As", "As", "Ga", "Ga", "Ga", "Ga", "Ga", "Ga", "Sb", "Sb", "Sb", "Sb", "As", "Ga", "As", "Ga", "As", "Ga", "As", "Ga", "Ga", "Sb", "Ga", "Sb", "Ga", "Sb", "Ga", "Sb", "As", "Ga", "As", "Ga", "As", "Ga", "As", "Ga", "Ga", "Sb", "Ga", "Sb", "Ga", "Sb", "Ga", "Sb", "As", "Ga", "As", "Ga", "As", "Ga", "As", "Ga", "Ga", "Sb", "Ga", "Sb", "Ga", "Sb", "Ga", "Sb", "As", "As", "As", "As", "Ga", "Ga", "Ga", "Ga", "Ga", "Ga", "Ga", "Ga", "Sb", "Sb", "Sb", "Sb", "As", "As", "As", "Ga", "As", "Ga", "Ga", "Pd", "Pd", "Ga", "Pd", "Pd", "Pd", "Pd", "Si", "Si", "Si", "Si", "Si", "Si", "Si", "Si", "Pd", "Pd", "Pd", "Pd", "Pd", "Pd", "Pd", "Pd", "Pd", "Si", "Si", "Si", "Pd", "Pd", "Pd", "Si", "Si", "Si", "Si", "Si", "Si", "Pd", "Pd", "Pd", "Si", "Si", "Si", "Pd", "Pd", "Pd", "Pd", "Pd", "Pd", "Si", "Si", "Si", "Pd", "Pd", "Pd", "Si", "Si", "Si", "Si", "Si", "Si", "Pd", "Pd", "Pd", "Si", "Si", "Si", "Pd", "Pd", "Pd"], "cartesian_positions_angstrom": [[-8.762, 5.921, -15.426], [-3.241, 5.9, -15.426], [-5.96, 5.229, -15.354], [-0.444, 5.2, -15.324], [-5.074, 1.588, -15.33], [-13.324, 3.674, -15.194], [-10.556, 1.612, -15.237], [-16.26, 1.571, -15.229], [-7.856, 3.692, -15.226], [-14.391, 5.868, -15.236], [-11.498, 5.242, -15.197], [-2.32, 3.676, -15.188], [-6.13, 2.961, -13.743], [-14.506, 2.317, -13.716], [-3.414, 2.253, -13.666], [-0.659, 2.909, -13.634], [-4.286, 4.5, -13.652], [-11.571, 2.934, -13.57], [-8.78, 2.215, -13.556], [-12.707, 0.668, -13.518], [-9.614, 4.478, -13.518], [-15.567, 4.48, -13.523], [-6.379, 1.357, -11.708], [-8.636, 5.736, -11.633], [-1.853, 1.361, -11.671], [-4.128, 5.764, -11.593], [-16.505, 5.567, -11.473], [-10.499, 1.724, -11.381], [-12.516, 5.93, -11.183], [-14.669, 1.522, -11.226], [-4.157, 4.383, -9.493], [-8.319, 4.532, -9.419], [-6.291, 3.028, -9.59], [-2.068, 2.958, -9.52], [-0.052, 4.418, -9.305], [-12.508, 4.447, -9.261], [-10.37, 3.207, -9.271], [-14.648, 3.17, -9.251], [-4.189, 5.75, -7.359], [-8.294, 5.836, -7.292], [-0.053, 5.829, -7.272], [-12.521, 5.856, -7.243], [-6.231, 1.52, -7.386], [-2.135, 1.48, -7.341], [-10.406, 1.479, -7.307], [-14.636, 1.464, -7.278], [-12.527, 4.429, -5.22], [-14.615, 3.055, -5.22], [-8.351, 4.429, -5.22], [-10.439, 3.055, -5.22], [-4.176, 4.429, -5.22], [-6.264, 3.055, -5.22], [-16.703, 4.429, -5.22], [-2.088, 3.055, -5.22], [-12.527, 5.803, -3.132], [-14.615, 1.476, -3.132], [-8.351, 5.803, -3.132], [-10.439, 1.476, -3.132], [-4.176, 5.803, -3.132], [-6.264, 1.476, -3.132], [-16.703, 5.803, -3.132], [-2.088, 1.476, -3.132], [-12.527, 4.429, -1.044], [-14.615, 3.055, -1.044], [-8.351, 4.429, -1.044], [-10.439, 3.055, -1.044], [-4.176, 4.429, -1.044], [-6.264, 3.055, -1.044], [-16.703, 4.429, -1.044], [-2.088, 3.055, -1.044], [-12.527, 5.803, 1.044], [-14.615, 1.476, 1.044], [-8.351, 5.803, 1.044], [-10.439, 1.476, 1.044], [-4.176, 5.803, 1.044], [-6.264, 1.476, 1.044], [-16.703, 5.803, 1.044], [-2.088, 1.476, 1.044], [-12.527, 4.429, 3.132], [-14.615, 3.055, 3.132], [-8.351, 4.429, 3.132], [-10.439, 3.055, 3.132], [-4.176, 4.429, 3.132], [-6.264, 3.055, 3.132], [-16.703, 4.429, 3.132], [-2.088, 3.055, 3.132], [-12.527, 5.803, 5.22], [-14.615, 1.476, 5.22], [-8.351, 5.803, 5.22], [-10.439, 1.476, 5.22], [-4.176, 5.803, 5.22], [-6.264, 1.476, 5.22], [-16.703, 5.803, 5.22], [-2.088, 1.476, 5.22], [-12.499, 4.42, 7.229], [-0.06, 4.372, 7.22], [-4.165, 4.328, 7.186], [-8.344, 4.448, 7.296], [-14.628, 3.149, 7.218], [-10.423, 3.049, 7.393], [-6.261, 3.001, 7.434], [-2.111, 2.91, 7.451], [-12.463, 5.958, 9.123], [-0.037, 5.832, 9.163], [-4.201, 5.749, 9.143], [-8.393, 6.045, 9.205], [-14.623, 1.49, 9.186], [-6.182, 1.504, 9.672], [-10.49, 1.695, 9.688], [-2.127, 1.374, 9.708], [-4.18, 4.115, 11.07], [-16.48, 4.327, 11.21], [-12.907, 4.979, 11.35], [-14.289, 2.931, 11.337], [-8.578, 4.951, 11.394], [-10.744, 4.143, 12.074], [-1.975, 3.697, 12.222], [-5.21, 2.051, 12.38], [-10.921, 1.703, 12.543], [-7.254, 3.401, 12.651], [-2.481, 1.287, 12.678], [-16.482, 2.069, 12.771], [-8.199, 1.126, 12.711], [-13.72, 1.064, 12.882], [-4.357, 5.698, 12.776], [-15.707, 5.719, 12.938], [-6.414, 0.638, 14.181], [-9.251, 2.528, 14.297], [-0.911, 0.63, 14.388], [-3.62, 2.584, 14.336], [-14.699, 2.604, 14.43], [-11.898, 0.521, 14.402], [-5.436, 4.226, 14.442], [-2.677, 4.885, 14.461], [-13.858, 4.835, 14.594], [-11.036, 4.113, 14.615], [-8.229, 4.87, 14.541], [-16.585, 4.246, 14.662], [-13.728, 1.214, 16.239], [-2.606, 1.237, 16.233], [-8.155, 1.256, 16.171], [-12.794, 3.469, 16.217], [-1.686, 3.505, 16.211], [-7.226, 3.504, 16.143], [-16.521, 1.909, 16.201], [-5.373, 1.902, 16.066], [-10.945, 1.863, 16.271], [-15.546, 5.564, 16.299], [-4.408, 5.546, 16.19], [-9.966, 5.545, 16.156], [-14.76, 2.554, 17.986], [-3.631, 2.571, 17.968], [-9.145, 2.582, 17.936], [-13.795, 4.85, 18.004], [-2.661, 4.868, 18.007], [-8.209, 4.882, 17.953], [-11.976, 0.535, 17.986], [-0.842, 0.573, 17.982], [-6.395, 0.589, 17.896], [-10.997, 4.171, 17.92], [-16.586, 4.164, 18.0], [-5.442, 4.173, 17.895], [-13.753, 1.209, 19.774], [-2.618, 1.228, 19.765], [-8.181, 1.23, 19.727], [-12.777, 3.501, 19.752], [-1.632, 3.498, 19.76], [-7.2, 3.515, 19.695], [-16.528, 1.894, 19.773], [-5.398, 1.919, 19.704], [-10.957, 1.918, 19.712], [-15.578, 5.488, 19.806], [-4.443, 5.506, 19.723], [-9.997, 5.508, 19.705], [-14.746, 2.544, 21.592], [-3.621, 2.577, 21.546], [-9.177, 2.573, 21.513], [-13.781, 4.846, 21.523], [-2.668, 4.832, 21.457], [-8.229, 4.841, 21.425], [-11.964, 0.534, 21.465], [-0.856, 0.536, 21.524], [-6.426, 0.539, 21.436], [-11.0, 4.191, 21.51], [-16.581, 4.16, 21.618], [-5.445, 4.19, 21.53]]}}], "notes_on_the_results": {"notes": ["at electron barriers under 0.19 eV the Fermi level is inside r²SCAN's own conduction band, whose electrons may hold the barrier up", "at hole barriers under −0.03 eV the Fermi level is inside r²SCAN's own valence band, whose holes may hold the barrier up", "the search could add or remove atoms at the chemical potentials given, as if from a reservoir, and the interface energy includes what that gained; had the two crystals been their only source, with pure elements left over or the alloy's proportions shifted, the same cells would give 0.93 J/m², or less if those elements reacted in turn"]}, "run_times": ["structure search with the learned potential PET-MAD, 5 runs (141 to 215 atoms): 590 to 1,374 s each on 16 vCPUs (AMD EPYC).", "r²SCAN relaxation in our DFT code, 2 runs (203 to 215 atoms): 190 to 201 s each on 60 vCPUs (AMD EPYC, Intel Xeon).", "r²SCAN single point in our DFT code (203 atoms): 581 s on 60 vCPUs (Intel Xeon).", "r²SCAN single point in our DFT code, 2 runs (186 to 215 atoms): 127 to 234 s each on 60 vCPUs (AMD EPYC, Intel Xeon).", "r²SCAN relaxation in our DFT code, 2 runs (141 to 186 atoms): 223 to 252 s each on 16 vCPUs (AMD EPYC, Intel Xeon).", "r²SCAN single point in our DFT code (141 atoms): 123 s on 16 vCPUs (AMD EPYC)."]}